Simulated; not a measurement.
{"formula": "TiMoAs", "space_group": "P-62m", "property": "Bader charges", "method": {"name": "r²SCAN, with Bader's analysis of the density", "program": "our DFT code", "known_error": "In our tests on over 100 crystals, our DFT code's and VASP's mean charges of an element differed by 0.01 e in the median, and by about 0.3 e at most, in perchlorates, where our DFT code's match a calculation with all the electrons."}, "notes": ["Sites are numbered by element in the order of the structure's list, and are given only where an element's atoms differ by 0.05 e or more.", "A Bader charge is not an oxidation state: in a salt it's usually smaller, and in an alloy it also counts how the atoms share the space.", "Our own script averages the atoms' charges, and gives any maximum of the density on a bond between two like atoms of a non-metal or metalloid to those atoms.", "Electrons between the atoms, as in an electride, count as an atom's unless the density has a maximum there."], "structure": {"cell": {"a": 6.92, "c": 3.361}, "sites": [["Ti", "3f", 0.4005, 0, 0], ["Mo", "3g", 0.7384, 0, 0.5], ["As", "1a", 0, 0, 0], ["As", "2d", "1/3", "2/3", 0.5]], "relaxed_in": "r²SCAN", "starting_structure": "a calculated one from the Alexandria database"}, "values": {"mean_charges_e": {"Ti": 1.33, "Mo": -0.06, "As": -1.27}, "charges_of_unlike_sites_e": {"As1": -1.13, "As2": -1.34}, "mean_basin_volumes_Å3": {"Ti": 10.4, "Mo": 17.3, "As": 18.7}}, "ground_state": {"method": "r²SCAN", "program": "our DFT code", "energy_above_hull_meV_per_atom": 39, "magnetic_order": "none"}, "run_times": {"this_property": ["Our DFT code, r²SCAN single point with Bader charges (9 atoms, 735 k-points): 35 s on 4 vCPUs (AMD EPYC)."]}}